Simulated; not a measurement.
{"formula": "BeZnGe2As4", "space_group": "I-4", "property": "point defect", "of": {"defect": "Fe on Zn's site"}, "method": {"name": "HSE06 supercell at one k-point, with the atoms held where r²SCAN left them after a search in PBEsol, and corrected for its size", "program": "VASP 6.6.1, with our DFT code for the band gap and the permittivities, our DFT code for the step to the valence-band top, and pydefect 0.10.1 for the correction", "known_error": "Twelve levels of V to Ni in five semiconductors, none an oxide or halide, lay 0.2 eV too near the valence band on average and up to 0.75. Any check of this hybrid's levels against measurement, here or in the notes, used r²SCAN's step from the supercell's highest filled level to the valence-band top. None was repeated with the hybrid's own step, which is used here. That step is calculated in our DFT code, and is taken to be the same in VASP."}, "notes": ["Charges from +2 to −4 were calculated, in a supercell of 48 atoms whose images lie 10.3 Å apart. There, at one mean-value k-point, away from Γ, VASP relaxed 34 defect structures with PBEsol, and then, with r²SCAN, the best at each charge that the defect held. A relaxation stops, often at its first step in the second functional, once it is predicted to gain under 4 meV more in the first or 8 meV in the second, and that gain is counted. One that runs out of steps may have up to 50 meV left. The size correction (after Kumagai and Oba) uses a static permittivity of 13.4 to 13.7 by axis.", "Where Fe has a partly filled d or f shell, its levels are less sure, since its structures and spins come from semilocal functionals, and a hybrid too can misplace such a shell.", "An electron that might trap itself beside it wasn't sought. Only the nearest neighbours are listed, so longer bonds may be left out."], "values": {"host_band_gap_eV": 1.3, "stable_charges": [0, -1], "transition_levels": [{"charges": "0/-1", "above_valence_band_eV": 1.16, "below_conduction_band_eV": 0.15}]}, "structure": {"cell": {"a": 5.53, "c": 11.049}, "sites": [["Be", "2a", 0, 0, 0], ["Zn", "2c", 0, 0.5, 0.25], ["Ge", "2b", 0, 0, 0.5], ["Ge", "2d", 0, 0.5, 0.75], ["As", "8g", 0.2363, 0.2369, 0.12]], "relaxed_in": "r²SCAN", "starting_structure": "a calculated one from the Open Quantum Materials Database"}, "ground_state": {"method": "r²SCAN", "program": "our DFT code", "energy_above_hull_meV_per_atom": 9, "magnetic_order": "none"}, "notes_on_the_results": {"notes": ["VASP then ran HSE06 on four of the defect's structures and on the perfect cell, with the atoms held. Those are the states that were stable in r²SCAN or might become so, with any other spin that lay lowest in PBEsol but that neither of the two could hold, and the hybrid hasn't tested any other charge. The valence-band top is the perfect cell's highest level, moved by HSE06's own step from its k-point to the true top, and the gap of 1.3 eV is HSE06's by our DFT code. The step from the perfect cell's highest filled level to the valence-band top is 0.25 eV, by two HSE06 runs in our DFT code on r²SCAN's structures: the perfect supercell at its one k-point, and the crystal's own cell on a k-mesh. Having only one k-point shifts that level, usually downwards through the exact exchange, and counting the step from it cancels that error.", "As the Fermi level rises through the gap, the defect's charge goes from 0 to −1. (0/−1) lies 1.16 eV above the valence-band top and 0.15 eV below the conduction-band bottom. No positive state was found to be stable in the gap (though the crossing (+1/0) lies only 0.19 eV inside the valence band).", "Counting from the valence-band top, the study from r²SCAN's energies, in the same gap, has (+1/0) at 0.06 eV; (0/−1) at 0.78 eV.", "At a charge of 0, with four unpaired electrons and 95% of the atoms' spin on one Fe, it has 4 As at 2.40 Å, where Zn had 4 As at 2.43 Å. At a charge of −1, with three unpaired electrons and 94% of the atoms' spin on one Fe, it has 4 As at 2.35 Å, where Zn had 4 As at 2.43 Å.", "The remaining notes are on the crystal's structure and ground state.", "At its size, the gap in r²SCAN is typically 20 to 40% too narrow, by our tests, and can be under half the real one."]}, "run_times": {"this_property": ["Our DFT code, r²SCAN single point (8 atoms, 4×4×4 k-mesh): 8 s on 4 vCPUs (AMD EPYC).", "Our DFT code, HSE06 single point with band energies (8 atoms, 5×5×5 k-mesh, bands at 3 k-points): 98 s on 16 vCPUs (AMD EPYC).", "Our DFT code, r²SCAN single point with band energies (8 atoms, 128 k-points, bands at 4 k-points): 11 s on 4 vCPUs (AMD EPYC).", "Our DFT code, r²SCAN DFPT Γ-point phonons, permittivity and Born charges with their ground state (8 atoms, 128 k-points, 432-point k-mesh for the density and further k-points of its own for the field's response): 2.1 min on 16 vCPUs (AMD EPYC).", "pydefect, finite-size charge corrections, 42 runs: 2 to 3 s each on 4 vCPUs (AMD EPYC), summing to 97 s.", "Our DFT code, HSE06 single point of the perfect supercell for the step to the valence-band top (48 atoms, 1 k-point): 8 s on 16 vCPUs (Intel Xeon).", "Our DFT code, HSE06 single point with band edges for the step to the valence-band top (8 atoms, 125 k-points): 17 s on 16 vCPUs (Intel Xeon).", "Its runs, timed or not, include those on the perfect crystal, and the semilocal search for the defect's structures."]}}